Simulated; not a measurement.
{"formula": "Cs2MnBr4", "space_group": "Pnma", "property": "magnetic ordering temperature, exchange couplings and magnons", "method": {"name": "r²SCAN+U+rVV10 (U = 1.7 eV on Mn) fit to collinear orders' energies, with a classical Monte Carlo", "program": "The DFT code and UppASD 6.0.2", "known_error": "On oxides and fluorides with a U it was mostly too low, and came within a quarter of the measured ordering temperature for 7 of 9 in our first test but only 1 of 11 in a second, where it gave 0.1 to 2 times the measured one, and it was far too high for a ferromagnetic iodide."}, "notes": ["These values belong to the calculated collinear order, which may well not be the real one, and another order would have others.", "The couplings are from the energies of collinear orders, with the relaxed crystal held. 12 runs were made, in cells of up to 56 atoms. The k-meshes have 8 to 12 points.", "The model leaves out anisotropy, which can hold a collinear order against a small gain.", "The Curie–Weiss temperature is much rougher than an ordering temperature, and can have the wrong sign where couplings compete.", "A coupling's neighbours are the number of such pairs that an atom of its first site has, on average.", "With the same couplings, quantum spins S would have mean-field and Curie–Weiss temperatures (S + 1)/S times as large as these classical ones.", "With a U the couplings and magnons may still be too strong. Classical spins order too low, which can hide that in the temperature.", "The remaining notes are on the crystal's structure and ground state.", "A real form can lie above another if it is made at high pressure or temperature. DFT can also misrank two forms, as r²SCAN puts rutile above anatase, and hcp Co above bcc.", "In our tests on five chlorides and bromides, the gap in r²SCAN with a U was up to 1.5 eV too narrow.", "r²SCAN+U+rVV10 can choose the wrong magnetic order, or give one to a crystal that really has none."], "caution": "Some of these results are doubtful; see the notes after them.", "structure": {"cell": {"a": 10.223, "b": 7.71, "c": 13.523}, "sites": [["Cs", "4c", 0.0232, 0.25, 0.1684], ["Cs", "4c", 0.3709, 0.25, 0.9056], ["Mn", "4c", 0.2704, 0.25, 0.5775], ["Br", "4c", 0.0129, 0.25, 0.8984], ["Br", "4c", 0.1838, 0.25, 0.4045], ["Br", "8d", 0.1706, 0.5101, 0.6556]], "relaxed_in": "r²SCAN+U+rVV10 (U = 1.7 eV on Mn)", "starting_structure": "a measured one from the Crystallography Open Database"}, "values": {"neel_temperature_K": null, "mean_field_temperature_K": null, "curie_weiss_temperature_K": -4.6, "model_keeps_the_order": false, "magnon_bandwidth_meV": null, "mean_spins_with_what_they_induce_μB": {"Mn": 5.0}, "chief_couplings": [{"pair": "Mn–Mn", "distance_Å": 6.43, "neighbours": 2, "spins": "opposed", "J_meV": -0.03}, {"pair": "Mn–Mn", "distance_Å": 7.06, "neighbours": 2, "spins": "opposed", "J_meV": -0.22}, {"pair": "Mn–Mn", "distance_Å": 7.71, "neighbours": 2, "spins": "parallel", "J_meV": -0.21}, {"pair": "Mn–Mn", "distance_Å": 7.79, "neighbours": 4, "spins": "opposed", "J_meV": -0.06}]}, "ground_state": {"method": "r²SCAN+U+rVV10", "program": "dft", "energy_above_hull_meV_per_atom": 23, "magnetic_order": "antiferromagnetic"}, "notes_on_the_results": {"notes": ["They are fitted to E = −Σ J e·e over pairs of unit vectors, so a positive J favours parallel spins. There are 5 couplings, out to 7.8 Å, which take in those of longer bonds. Of the couplings, 1 is too small to tell from none, and taken as none. The fit misses the energies by 0.00 meV per spin, where those energies span 0.81 meV per spin.", "All of one atom's couplings add up to: Mn +0.34 meV. In such a sum each counts as positive where it favours this order. In the model, parallel spins lie 0.76 meV per spin above this order, with the structure held.", "Cooled in UppASD, the model ends in a spiral or canted state, 0.13 meV per spin below this order. That gain is 43.2% of the cooled state's energy. In that state the Mn–Mn pairs at 7.06 Å that are opposed in this order have a mean cosine of −0.45, and the Mn–Mn pairs at 7.71 Å that are parallel in this order have a mean cosine of −0.60.", "In a classical Monte Carlo (UppASD) the cooled state orders at 1.0 K, against 2.3 K in mean field. Since that state isn't the collinear order that was calculated, neither of its temperatures is given as a value.", "The remaining notes are on the crystal's structure and ground state.", "Another structure of this formula, one built by analogy in space group I4/mmm, lies 12 meV per atom below the crystal."]}, "run_times": {"this_property": ["r²SCAN+U+rVV10 single point, 12 runs (spin-polarised): from 15 s (28 atoms, 12 k-points) to 44 s (56 atoms, 8 k-points) on 16 vCPUs (AMD EPYC), summing to 6.3 min.", "UppASD, classical Heisenberg Monte Carlo temperature scan with the model's ground state (4 spins and 20 couplings per cell, supercells of some thousands of spins): 22 s on 16 vCPUs (AMD EPYC).", "Together these used 1.8 vCPU-hours."]}}